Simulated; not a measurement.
{"formula": "RbK4Br5", "space_group": "Immm", "property": "band gap", "method": {"name": "HSE06, without phonons or spin–orbit coupling, but for the values that name the coupling", "program": "dft"}, "notes": ["The change that spin–orbit coupling makes to the gap is from HSE06 made self-consistent with it."], "values": {"band_gap_eV": 5.63, "gap_type": "direct", "valence_top_at": "Γ", "conduction_bottom_at": "Γ", "least_direct_gap_eV": 5.63, "band_gap_with_spin_orbit_eV": 5.46, "least_direct_gap_with_spin_orbit_eV": 5.46}, "structure": {"cell": {"a": 4.663, "b": 6.614, "c": 23.363}, "sites": [["Rb", "2a", 0, 0, 0], ["K", "4i", 0, 0, 0.2025], ["K", "4i", 0, 0, 0.3993], ["Br", "2d", 0.5, 0, 0.5], ["Br", "4j", 0.5, 0, 0.1052], ["Br", "4j", 0.5, 0, 0.301]], "relaxed_in": "r²SCAN+rVV10", "starting_structure": "a calculated one from the Alexandria database"}, "ground_state": {"method": "r²SCAN+rVV10", "program": "dft", "energy_above_hull_meV_per_atom": 4, "band_gap_eV": 4.99, "magnetic_order": "none"}, "notes_on_the_results": {"on_the_method": {"known_error": "In our tests on ten ionic halides to which it gave 4 to 6 eV, HSE06 was 1.1 to 2.6 eV narrower than the measured band gap."}}, "run_times": {"this_property": ["HSE06 single point with band energies (10 atoms, 15 k-points, bands at 5 k-points): 20 s on 16 vCPUs (Intel Xeon).", "r²SCAN+SOC single point with band energies (10 atoms, 15 k-points, with a search for the band edges over many further k-points): 8 s on 16 vCPUs (Intel Xeon).", "HSE06+SOC single point (10 atoms, 15 k-points): 40 s on 16 vCPUs (Intel Xeon).", "r²SCAN single point, 2 runs (10 atoms): 12 s (25 k-points) and 25 s (120 k-points) on 4 vCPUs (Intel Xeon).", "r²SCAN single point with band energies, 2 runs (10 atoms, 25 k-points): 12 s (bands at 4 k-points) and 18 s (bands at 59 k-points) on 4 vCPUs (Intel Xeon).", "Together these used 23 vCPU-minutes."]}}